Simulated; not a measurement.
{"formula": "Rh2CdGa", "space_group": "P4/mmm", "property": "Bader charges", "method": {"name": "r²SCAN, with Bader's analysis of the density", "program": "our DFT code", "known_error": "In our tests on over 100 crystals, our DFT code's and VASP's mean charges of an element differed by 0.01 e in the median, and by about 0.3 e at most, in perchlorates, where our DFT code's match a calculation with all the electrons."}, "notes": ["A Bader charge is not an oxidation state: in a salt it's usually smaller, and in an alloy it also counts how the atoms share the space.", "Our own script averages the atoms' charges, and gives any maximum of the density on a bond between two like atoms of a non-metal or metalloid to those atoms.", "Electrons between the atoms, as in an electride, count as an atom's unless the density has a maximum there."], "values": {"mean_charges_e": {"Rh": -0.53, "Cd": 0.38, "Ga": 0.67}, "mean_basin_volumes_Å3": {"Rh": 16.8, "Cd": 15.1, "Ga": 10.8}}, "structure": {"cell": {"a": 3.035, "c": 6.451}, "sites": [["Rh", "2g", 0, 0, 0.2792], ["Cd", "1c", 0.5, 0.5, 0], ["Ga", "1d", 0.5, 0.5, 0.5]], "relaxed_in": "r²SCAN", "starting_structure": "a calculated one from the Open Quantum Materials Database"}, "ground_state": {"method": "r²SCAN", "program": "our DFT code", "energy_above_hull_meV_per_atom": 0, "magnetic_order": "none"}, "run_times": {"this_property": ["Our DFT code, r²SCAN single point with Bader charges (4 atoms, 3,388 k-points): 10 s on 4 vCPUs (AMD EPYC)."]}}